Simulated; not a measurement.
{"formula": "Ca2MnTa2O8", "space_group": "C2/c", "property": "magnetic ground state among collinear orders", "method": {"name": "r²SCAN+U (U = 1.7 eV on Mn)", "program": "dft", "known_error": "On oxides and halides with a U in our tests, it told rightly whether a magnet has a net moment or is an antiferromagnet in 158 of 184, missed measured ordered moments by 0.3 μB on average, and gave an order to 10 of 11 that really have none. Its competing phases and elements may have used any of our builds. Put on one zero, their energies agreed within 0.13 meV per atom in nine of ten, but about one magnetic run in fifty ended in another state."}, "notes": ["The moments are spins alone, and a site's is that within a sphere whose radius is about 0.4 of its atom's shortest bond.", "The values with spin–orbit coupling rest on a further run, with no atom moved and the spins started along c. All the others leave it out.", "In our tests on oxides of divalent Mn or Ni, the gap in r²SCAN with a U was mostly too narrow, by up to 1.8 eV."], "caution": "Some of these results are doubtful; see the notes after them.", "values": {"magnetic_order": "antiferromagnetic", "kind_of_order_is_decided_in_this_method": true, "net_moment_μB_per_formula_unit": 0.0, "site_moments_μB": {"Mn": [4.23, -4.23]}, "with_spin_orbit": {"sizes_of_spin_moments_μB": {"Mn": 4.22}}, "without_it_on_the_same_k_points": {"sizes_of_spin_moments_μB": {"Mn": 4.23}}, "list_of_orders": [{"order": "the ground state's order (spins opposed in all of the Mn–Mn pairs at 3.27 Å, none at 5.30 Å and half at 9.89 Å)", "energy_meV_per_magnetic_atom": -4.3}, {"order": "spins opposed in all of the Mn–Mn pairs at 3.27 Å, all at 5.30 Å and all at 9.89 Å", "energy_meV_per_magnetic_atom": -4.0}, {"order": "spins opposed in all of the Mn–Mn pairs at 3.27 Å, all at 5.30 Å and none at 9.89 Å", "energy_meV_per_magnetic_atom": -4.0}, {"order": "spins opposed in half of the Mn–Mn pairs at 3.27 Å, half at 5.30 Å and all at 9.89 Å", "energy_meV_per_magnetic_atom": -2.6}, {"order": "parallel spins", "energy_meV_per_magnetic_atom": 0}]}, "structure": {"cell": {"a": 18.979, "b": 6.353, "c": 5.442, "beta": 91.67}, "sites": [["Ca", "8f", 0.2093, 0.1742, 0.2446], ["Mn", "4e", 0, 0.1422, 0.25], ["Ta", "8f", 0.1136, 0.3528, 0.7529], ["O", "8f", 0.0586, 0.1519, 0.5898], ["O", "8f", 0.0717, 0.3785, 0.0847], ["O", "8f", 0.1829, 0.438, 0.4954], ["O", "8f", 0.1856, 0.155, 0.8429]], "relaxed_in": "r²SCAN+U (U = 1.7 eV on Mn)", "starting_structure": "a calculated one from the Materials Project"}, "ground_state": {"method": "r²SCAN+U", "program": "dft", "energy_above_hull_meV_per_atom": 78}, "notes_on_the_results": {"notes": ["By their coarse meshes of k-points, the list's energies can be several meV off.", "Spins are opposed in all of the Mn–Mn pairs at 3.27 Å. The spins form (110) layers 1.7 to 4.3 Å apart, two up and two down.", "This is the lowest state found from nine collinear starts. The list's distances and energies, per Mn, are from rougher runs with fewer k-points, on the structure relaxed from parallel spins. With the full k-points, and relaxed only where that promised a gain, this state lies 4.2 meV per Mn below parallel spins. Relaxing this order promised next to no gain, so its structure is the one to which the parallel start relaxed. The list leaves out further states, from −2.6 up."]}}